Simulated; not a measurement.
{"formula": "TaReSi", "space_group": "P-62m", "property": "relaxed structure and formation energy", "method": {"name": "r²SCAN", "program": "our DFT code", "known_error": "On alloys and other crystals with few anions or none in our tests, it missed measured formation enthalpies by 0.05 eV per atom and volumes by 1.5% on average. Its competing phases and elements may have used one too. Put on one zero, their energies agreed within 0.13 meV per atom in nine of ten, but about one magnetic run in fifty ended in another state."}, "notes": ["A learned potential took the relaxation's first steps, and DFT finished it. No distortion of lower symmetry was looked for, except any that an order of spins or orbitals brings, so the crystal may be unstable against one.", "The values with spin–orbit coupling rest on a further run, with no atom moved. All the others leave it out. In our tests on six compounds, our DFT code and VASP differed by 0.01 eV per atom on average in the coupling's effect on the formation energy.", "The hull is built from a list of measured and predicted phases of these elements, in the same method. Most of those were relaxed by a learned potential and then loosely by DFT, which in a few left the potential's cell as it was.", "In our tests the cohesive energies of 22 transition metals missed by 0.4 eV per atom on average, and a compound carries its elements' errors in proportion.", "The states at the Fermi level are averaged over about 0.1 eV.", "A label such as Si1 counts that element's sites, in the structure's order.", "The formation energy is relative to bcc Ta, hcp Re and diamond Si.", "A real form can lie above another if it is made at high pressure or temperature. DFT can also misrank two forms, as r²SCAN puts rutile above anatase, and hcp Co above bcc."], "structure": {"cell": {"a": 6.83, "c": 3.283}, "sites": [["Ta", "3f", 0.4008, 0, 0], ["Re", "3g", 0.7404, 0, 0.5], ["Si", "1a", 0, 0, 0], ["Si", "2d", "1/3", "2/3", 0.5]], "relaxed_in": "r²SCAN", "before_relaxation": {"source": "a calculated one from the Materials Project", "space_group": "P-62m", "cell": {"a": 6.812, "c": 3.255}, "sites": [["Ta", "3f", 0.4004, 0, 0], ["Re", "3g", 0.7388, 0, 0.5], ["Si", "1a", 0, 0, 0], ["Si", "2d", "1/3", "2/3", 0.5]]}}, "values": {"formation_energy_eV_per_atom": -0.526, "energy_above_hull_meV_per_atom": 22, "cohesive_energy_eV_per_atom": 7.25, "band_gap_eV": 0.0, "states_at_fermi_level_per_eV_per_atom": 0.73, "unenhanced_sommerfeld_coefficient_mJ_per_K2_per_mol_of_atoms": 1.72, "density_g_per_cm3": 14.84, "volume_Å3_per_atom": 14.74, "magnetic_order": "none", "formation_energy_with_spin_orbit_eV_per_atom": -0.51, "band_gap_with_spin_orbit_eV": 0.0, "states_at_fermi_level_with_spin_orbit_per_eV_per_atom": 0.73, "dimensions_of_bonding": 3, "is_polar": false, "nearest_neighbours_Å": {"Re–Si": 2.42, "Ta–Si": 2.65}, "neighbours": {"Ta": "5 Si (4 at 2.65 and 1 at 2.74 Å), 6 Re (2 at 2.84 and 4 at 2.91 Å) and 2 Ta at 3.28 Å", "Re": "4 Si (2 at 2.42 and 2 at 2.57 Å), 6 Ta (2 at 2.84 and 4 at 2.91 Å) and 4 Re (2 at 3.07 and 2 at 3.28 Å)", "Si1": "6 Re at 2.42 Å and 3 Ta at 2.74 Å", "Si2": "3 Re at 2.57 Å and 6 Ta at 2.65 Å"}, "shortest_distances_of_other_pairs_Å": {"Si–Si": 3.28}, "lowest_mixture_of_other_formulas": [{"formula": "Re4Si7", "space_group": "Cm", "share_of_atoms": 0.39, "formation_energy_eV_per_atom": -0.421, "structure_is_from": "the Materials Project"}, {"formula": "TaRe", "space_group": "Pm-3m", "share_of_atoms": 0.383, "formation_energy_eV_per_atom": -0.508, "structure_is_by_analogy": true}, {"formula": "Ta5Si3", "space_group": "I4/mcm", "share_of_atoms": 0.227, "formation_energy_eV_per_atom": -0.669, "structure_is_from": "the Materials Project"}], "energy_above_that_mixture_meV_per_atom": -16}, "measured": ["Measured on TaReSi (Ima2): Sommerfeld coefficient 1.79 mJ/(K² mol of atoms) (below 15 K, from the heat capacity, on a polycrystal).", "Measured on TaReSi (Ima2): band gap 0 eV (a metal, no gap)."], "notes_on_the_results": {"notes": ["The crystal lies 22 meV per atom above another structure of this formula, one from the Materials Project in space group Ima2. That structure has a formation energy of −0.548 eV per atom and 14.9 Å³ per atom, and is listed with 18 atoms in its primitive cell. On its own mesh of k-points, that structure's gap is zero in r²SCAN. The Materials Project or the COD lists a sample in that space group.", "The relaxed crystal is itself among the listed phases, one from the Materials Project, and the Materials Project or the COD lists a sample in its space group.", "No lower state came from starting with parallel or opposed spins."]}, "run_times": {"relaxation_and_ground_state": ["Our DFT code, r²SCAN single point, 14 runs: from 5 s (9 atoms, 275 k-points, light settings) to 2.2 min (18 atoms, 198 k-points, spin-polarised, light settings) on 4 vCPUs, summing to 6.5 min.", "Our DFT code, r²SCAN relaxation, 2 runs (9 atoms): 24 s (960 k-points, 5 steps) and 45 s (396 k-points, 6 steps) on 4 vCPUs (Intel Xeon).", "Our DFT code, r²SCAN single point with band energies (9 atoms, 432 k-points, bands at 162 k-points): 19 s on 4 vCPUs (AMD EPYC 9R45).", "Our DFT code, r²SCAN single point with density of states (9 atoms, 225 k-points, 1,800-point k-mesh for the density of states): 18 s on 4 vCPUs (Intel Xeon Platinum 8488C).", "Our DFT code, r²SCAN+SOC single point with density of states (9 atoms, 225 k-points, 1,800-point k-mesh for the density of states): 85 s on 4 vCPUs (Intel Xeon 6975P-C).", "Together these used 39 vCPU-minutes."]}}